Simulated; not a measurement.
{"formula": "Cu3Mg(OH)6Cl2", "space_group": "P-3m1", "property": "sound speeds, the Debye temperature, and rough estimates of the thermal conductivity", "method": {"name": "Christoffel's equation for sound, starting from the crystal as relaxed in PBE", "program": "dft", "run_in": "PBE", "by_quantity": ["Debye temperature, longitudinal speed of sound, transverse speed of sound: PBE, from the elastic constants"], "in_general": "The elastic constants, from strained cells in the ground state's own method, give the speeds and the Debye temperature. Cahill's model gives the conductivity of a glass, and Slack's formula a rough one for the crystal, with no scattering calculated and the anharmonicity guessed from Poisson's ratio. In our test on 51 measured crystals, with r²SCAN's elastic constants, Slack's was typically off by a factor of 2.6, either way. The ground state's own program gives the stresses. Our own scripts fit the elastic constants to them, and apply the published formulas.", "caveats": ["PBE has no long-range dispersion forces, so any speed that rests on contacts between neutral layers, chains or molecules is unsure."]}, "notes": ["PBE has no long-range dispersion forces, so any speed that rests on contacts between neutral layers, chains or molecules is unsure."], "values": {"longitudinal_sound_speed_of_a_polycrystal_in_km/s": 4.78, "shear_sound_speed_of_a_polycrystal_in_km/s": 2.69, "Debye_mean_of_the_sound_speeds_in_km/s": 2.95, "highest_sound_speed_in_any_direction_in_km/s": 5.44, "lowest_sound_speed_in_any_direction_in_km/s": 2.26, "acoustic_impedance_of_a_polycrystal_in_MRayl": 15.2, "Debye_temperature_from_the_elastic_constants_in_K": 392, "least_lattice_thermal_conductivity_at_300_K_by_Cahill's_model_in_W/(m_K)": 1.01, "lattice_thermal_conductivity_at_300_K_by_Slack's_formula_in_W/(m_K)": 1.8}, "structure": {"cell": {"a": 6.325, "c": 5.84}, "sites": [["Cu", "3e", 0.5, 0, 0], ["Mg", "1a", 0, 0, 0], ["O", "6i", 0.1763, 0.8237, 0.1535], ["H", "6i", 0.2023, 0.7977, 0.3152], ["Cl", "2d", "1/3", "2/3", 0.6144]], "relaxed_in": "PBE", "starting_structure": "a measured one from the Crystallography Open Database"}, "notes_on_the_results": {"notes": ["Sound, from the elastic constants by the DFT code's PBE: in a polycrystal 4.78 km/s lengthwise and 2.69 in shear, from a bulk modulus of 42.0 GPa, a shear modulus of 23.0 GPa and a density of 3.18 g/cm³. Its acoustic impedance is 15.2 MRayl.", "The three waves' speeds in km/s are 5.44, 3.10 and 2.26 along a; 4.24, 2.26 and 2.26 along c. Over all directions they range from 2.26 to 5.44.", "Debye temperature: 392 K, from a mean speed of 2.95 km/s, which is over the single crystal's directions and weights the slowest waves most.", "Cahill's model gives 1.01 W/(m K) at 300 K for the conductivity that its lattice would have as a glass, which is roughly the least that it could have.", "Slack's formula gives 1.8 W/(m K) at 300 K, for 18 atoms in the primitive cell and a Grüneisen parameter of 1.59, which is only guessed from Poisson's ratio, 0.27. No scattering of phonons was calculated."]}, "run_times": {"this_calculation": ["PBE relaxation in a fixed cell for the elastic constants, 9 runs (36 atoms, 144 k-points, spin-polarised): from 47 s to 3.0 min (both of those: 4 steps) on 16 vCPUs, summing to 13 min."]}}